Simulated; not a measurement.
{"formula": "Co2Al", "space_group": "Cmmm", "property": "plasma frequency and Fermi velocity", "method": {"name": "r²SCAN", "program": "The DFT code and BoltzTraP2 26.3.1", "known_error": "In our tests on 28 metals, its plasma frequencies missed the measured ones by 13% in the median and were mostly too high, most of all in the magnets Fe and FeSn, at 1.7 and 2.6 times the measured."}, "notes": ["BoltzTraP2 interpolated the bands from 456 irreducible k-points. The sums over the Fermi surface are at 300 K, without spin–orbit coupling. The plasma frequency is Drude's, unscreened. All electrons are taken to have one mean free path λ, which isn't calculated. Correlations that make electrons heavier are left out.", "These are the figures of the magnetic order that is given, and can change much with that order.", "The remaining notes are on the crystal's structure and ground state.", "r²SCAN puts the magnetic metals Cr, Fe and Co too low in energy beside many of their compounds, so one that has been made can seem unstable, most of all where that element is among its competing phases.", "r²SCAN can give a metal moments that are too large, or that the real one lacks, and can choose the wrong order."], "structure": {"cell": {"a": 4.005, "b": 12.066, "c": 2.838}, "sites": [["Co", "2a", 0, 0, 0], ["Co", "2c", 0.5, 0, 0.5], ["Co", "4i", 0, 0.3388, 0], ["Al", "4j", 0, 0.1688, 0.5]], "relaxed_in": "r²SCAN", "starting_structure": "a calculated one from the Alexandria database"}, "values": {"plasma_frequency_eV": 5.3, "rms_fermi_velocity_1e5_m_per_s": 6.27, "resistivity_times_mean_free_path_1e-16_ohm_m2": 12.3, "lowest_plasma_frequency_eV": 4.91, "highest_plasma_frequency_eV": 5.58, "resistivity_times_mean_free_path_along_best_axis_1e-16_ohm_m2": 10.6, "resistivity_times_mean_free_path_along_worst_axis_1e-16_ohm_m2": 16.5, "spin_polarisation_of_current_percent": 80}, "ground_state": {"method": "r²SCAN", "program": "dft", "energy_above_hull_meV_per_atom": 30, "magnetic_order": "ferromagnetic"}, "notes_on_the_results": {"notes": ["The plasma frequency is 5.58 eV along a, 5.39 along c and 4.91 along b, with a root mean square of 5.30.", "The resistivity times λ is 10.6 × 10⁻¹⁶ Ω m² along a, 11.1 along c and 16.5 along b, with a harmonic mean of 12.3.", "The mean plasma frequency is 5.03 eV for the majority spin and 1.69 eV for the minority spin, which add in squares. In these sums the two spins have 0.18 and 0.13 states per eV and atom, with root-mean-square velocities of 7.80 and 3.09 × 10⁵ m/s. With one relaxation time, the current's spin polarisation is 80%, in favour of the majority spin."]}, "run_times": {"this_property": ["r²SCAN single point with band energies, 3 runs (6 atoms, 1,152 k-points, spin-polarised): from 12 s (bands at 190 k-points) to 14 s (bands at 320 k-points) on 16 vCPUs (AMD EPYC), summing to 40 s.", "BoltzTraP2, band interpolation and Boltzmann transport, 2 runs (6 atoms): 25 s (12 bands, 456 irreducible k-points) and 27 s (11 bands, 190 irreducible k-points) on 4 vCPUs (AMD EPYC).", "Together these used 14 vCPU-minutes."]}}